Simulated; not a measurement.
{"formula": "LaGaO2S", "space_group": "P4mm", "property": "Bader charges", "method": {"name": "r²SCAN, with Bader's analysis of the density", "program": "our DFT code", "known_error": "In our tests on over 100 crystals, our DFT code's and VASP's mean charges of an element differed by 0.01 e in the median, and by about 0.3 e at most, in perchlorates, where our DFT code's match a calculation with all the electrons."}, "notes": ["A Bader charge is not an oxidation state: in a salt it's usually smaller, and in an alloy it also counts how the atoms share the space.", "Our own script averages the atoms' charges, and gives any maximum of the density on a bond between two like atoms of a non-metal or metalloid to those atoms.", "The remaining notes are on the crystal's structure and ground state.", "The gap in r²SCAN is typically 20 to 30% too narrow, by our tests."], "values": {"mean_charges_e": {"La": 2.06, "Ga": 1.82, "O": -1.33, "S": -1.21}, "mean_basin_volumes_Å3": {"La": 18.8, "Ga": 9.3, "O": 13.8, "S": 28.7}}, "structure": {"cell": {"a": 3.858, "c": 5.664}, "sites": [["La", "1a", 0, 0, 0], ["Ga", "1b", 0.5, 0.5, 0.3632], ["O", "2c", 0.5, 0, 0.2541], ["S", "1b", 0.5, 0.5, 0.7605]], "relaxed_in": "r²SCAN", "starting_structure": "a calculated one from the Open Quantum Materials Database"}, "ground_state": {"method": "r²SCAN", "program": "our DFT code", "energy_above_hull_meV_per_atom": 80, "magnetic_order": "none"}, "run_times": {"this_property": ["Our DFT code, r²SCAN single point with Bader charges (5 atoms, 490 k-points): 9 s on 4 vCPUs (AMD EPYC)."]}}